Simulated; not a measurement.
{"formula": "KCaAs", "space_group": "P4/nmm", "property": "relaxed structure and formation energy", "method": {"name": "r²SCAN+rVV10", "program": "dft"}, "notes": ["A learned potential took the relaxation's first steps, and DFT finished it. No distortion of lower symmetry was looked for, except any that an order of spins or orbitals brings, so the crystal may be unstable against one.", "The hull is built from a list of measured and predicted phases of these elements, in the same method. Most of those were relaxed by a learned potential and then loosely by DFT, which in a few left the potential's cell as it was.", "The formation energy is relative to bcc K, fcc Ca and grey As.", "The gap in r²SCAN+rVV10 is typically 20 to 30% too narrow, by our tests."], "structure": {"origin_choice": 2, "cell": {"a": 5.075, "c": 7.631}, "sites": [["K", "2c", 0.25, 0.25, 0.3754], ["Ca", "2a", 0.75, 0.25, 0], ["As", "2c", 0.25, 0.25, 0.806]], "relaxed_in": "r²SCAN+rVV10", "before_relaxation": {"source": "a calculated one, made by putting other elements into a structure from the Materials Project or the Crystallography Open Database and relaxing it with the learned potential PET-OMat", "space_group": "P4/nmm", "origin_choice": 2, "cell": {"a": 5.114, "c": 7.816}, "sites": [["K", "2c", 0.25, 0.25, 0.3762], ["Ca", "2a", 0.75, 0.25, 0], ["As", "2c", 0.25, 0.25, 0.8062]]}}, "values": {"formation_energy_eV_per_atom": -1.036, "energy_above_hull_meV_per_atom": 0, "cohesive_energy_eV_per_atom": 3.1, "band_gap_eV": 1.94, "gap_is_direct": false, "least_direct_gap_eV": 2.09, "density_g_per_cm3": 2.6, "volume_Å3_per_atom": 32.76, "magnetic_order": "none", "dimensions_of_bonding": 3, "is_polar": false, "nearest_neighbours_Å": {"Ca–As": 2.94, "K–As": 3.29}, "neighbours": {"K": "5 As (1 at 3.29 and 4 at 3.85 Å) and 4 Ca at 3.83 Å [1 more As at 4.35 Å]", "Ca": "4 As at 2.94 Å [CaAs₄ tetrahedron, angles 105 to 119°]", "As": "4 Ca at 2.94 Å and 5 K (1 at 3.29 and 4 at 3.85 Å)"}, "shortest_distances_of_other_pairs_Å": {"Ca–Ca": 3.59}, "lowest_mixture_of_other_formulas": [{"formula": "Ca3As2", "space_group": "Pnma", "share_of_atoms": 0.556, "formation_energy_eV_per_atom": -1.382, "structure_is_from": "our own calculations"}, {"formula": "K3As", "space_group": "P6_3/mmc", "share_of_atoms": 0.444, "formation_energy_eV_per_atom": -0.468, "structure_is_from": "the Materials Project"}], "energy_above_that_mixture_meV_per_atom": -60}, "notes_on_the_results": {"notes": ["Through its 4 As, Ca shares edges with 4 Ca, and corners with 4 Ca (Ca–As–Ca 119°). That count leaves out K.", "The strongest bonds, judged by their lengths, form layers, but the longer bonds between those, of which the shortest is K–As at 3.85 Å, add up to enough for the network to count as three-dimensional.", "Learned potentials relaxed some other structures of this formula and put them higher, and DFT didn't calculate them. The nearest is in space group F-43m, and is estimated to lie about 170 meV per atom higher.", "The relaxed crystal is itself among the listed phases, one built by analogy with a form of RbCaAs.", "No moments survive from a start with parallel spins.", "The band gap is indirect, from a point near k = (0.38, 0.38, 0) to Γ. The least direct gap lies at Γ. Here k is in the reciprocal axes of the conventional cell."], "on_the_method": {"known_error": "On compounds with a large volume per atom in our tests, it missed measured formation enthalpies by 0.06 eV per atom and volumes by 1.7% on average. Its competing phases and elements may have used any of our builds. Put on one zero, their energies agreed within 0.13 meV per atom in nine of ten, but about one magnetic run in fifty ended in another state."}}, "run_times": {"relaxation_and_ground_state": ["The learned potential PET-MAD, first guess at the structure, which DFT may not use (6 atoms): 13 s on 4 vCPUs (Intel Xeon).", "r²SCAN+rVV10 single point, 2 runs (6 atoms): 8 s (75 k-points, spin-polarised) and 8 s (192 k-points) on 4 vCPUs (AMD EPYC).", "r²SCAN+rVV10 relaxation (6 atoms, 75 k-points, 5 steps): 10 s on 4 vCPUs (AMD EPYC).", "r²SCAN+rVV10 single point with band energies, 2 runs (6 atoms, 75 k-points): 8 s (bands at 17 k-points) and 16 s (bands at 39 k-points) on 4 vCPUs (Intel Xeon).", "Together these used 4.2 vCPU-minutes."]}}